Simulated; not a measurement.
{"formula": "NaCaBe2(BO3)2F", "space_group": "Cc", "property": "elastic stiffness", "method": {"name": "r²SCAN, from the stresses under strains of about 1% with the atoms relaxed, at 0 K", "program": "dft", "known_error": "In our tests of r²SCAN on semiconductors and insulators without moments, the bulk modulus was typically 6% from the measured one (167 crystals), and the shear modulus 4%, mostly too high (57)."}, "notes": ["The constants are the independent ones, in Voigt's notation, with x along a and y in the plane of a and b.", "The first three moduli are a polycrystal's, as Hill's means of Reuss's and Voigt's bounds, and they give the sound speeds and the Debye temperature. The hydrostatic bulk modulus is a single crystal's, in the limit of zero pressure. The minimum conductivity is Cahill's estimate of what vibrations alone would carry in the same solid fully disordered, at high temperature, and isn't the crystal's.", "An elastically stable crystal can still have unstable vibrations.", "The remaining notes are on the crystal's structure and ground state.", "The gap in r²SCAN is typically 20 to 30% too narrow, by our tests."], "values": {"bulk_modulus_GPa": 80.4, "shear_modulus_GPa": 57.1, "young_modulus_GPa": 138, "poisson_ratio": 0.21, "elastically_stable": true, "elastic_constants_GPa": {"C11": 207, "C12": 38.3, "C13": 28.8, "C22": 215, "C23": 29.4, "C33": 130, "C44": 37.2, "C55": 34.5, "C66": 86.3, "C15": -1.5, "C25": 8.4, "C35": -0.1, "C46": 2.9}, "density_g_per_cm3": 2.76, "hydrostatic_bulk_modulus_GPa": 78.1, "bulk_modulus_bounds_GPa": [78.1, 82.7], "shear_modulus_bounds_GPa": [52.2, 61.9], "universal_anisotropy_index": 0.99, "bulk_over_shear_modulus": 1.41, "young_moduli_along_x_y_z_GPa": [196, 201, 123], "linear_compressibilities_along_x_y_z_per_TPa": [3.36, 3.23, 6.21], "longitudinal_sound_speed_km_per_s": 7.53, "transverse_sound_speed_km_per_s": 4.55, "mean_sound_speed_km_per_s": 5.03, "debye_temperature_K": 693, "minimum_lattice_thermal_conductivity_W_per_m_K": 2.0}, "structure": {"cell": {"a": 4.625, "b": 8.007, "c": 14.153, "beta": 89.69}, "sites": [["Na", "4a", 0, 0.005, 0], ["Ca", "4a", 0.0119, 0.01, 0.2511], ["Be", "4a", 0.0072, 0.3189, 0.1135], ["Be", "4a", 0.0354, 0.3399, 0.8892], ["B", "4a", 0.0266, 0.3188, 0.3625], ["B", "4a", 0.4896, 0.1529, 0.1399], ["O", "4a", 0.1464, 0.4749, 0.3672], ["O", "4a", 0.1956, 0.1797, 0.3771], ["O", "4a", 0.2407, 0.2035, 0.8386], ["O", "4a", 0.2811, 0.3303, 0.6271], ["O", "4a", 0.3101, 0.2829, 0.1664], ["O", "4a", 0.3665, -0.0032, 0.1314], ["F", "4a", 0.1085, 0.3078, 0.0018]], "relaxed_in": "r²SCAN", "starting_structure": "a measured one from the Crystallography Open Database"}, "ground_state": {"method": "r²SCAN", "program": "dft", "energy_above_hull_meV_per_atom": 13, "magnetic_order": "none"}, "run_times": {"this_property": ["r²SCAN relaxation in a fixed cell for the elastic constants, 9 runs (26 atoms, 64 k-points): from 14 s (2 steps) to 34 s (5 steps) on 16 vCPUs (AMD EPYC), summing to 4.2 min."]}}